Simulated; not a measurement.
{"formula": "CuO", "space_group": "C2/c", "property": "magnetic order and moments", "units": {"net spin moment": "μB per formula unit", "spin moment of Cu": "μB"}, "notes": ["An atom's calculated moment is the spin within a sphere whose radius is about 0.4 of its shortest bond. That isn't what is measured: in an ionic crystal it leaves out part of the ion's spin, a tenth in one test. So no difference from a measured moment is worked out.", "A ground state's magnetic order is among collinear orders.", "A ground state's net spin moment is of the spins alone.", "A ground state's spin moment of Cu is of the spin within an atomic sphere.", "A hybrid's magnetic order is among a few collinear orders from r²SCAN's search.", "The starting structure is a measured one from the Crystallography Open Database, with 4 atoms in the primitive cell.", "The ground states with a U are in r²SCAN+U (U = 3 eV on Cu).", "Each ground state has the lowest of a few collinear magnetic orders, which needn't be the real crystal's.", "A method without structure_from relaxed the crystal itself. Its time sums all of its runs on this crystal, with any search of magnetic orders. A method with structure_from starts from that ground state, whose runs its time leaves out, and so does one with relaxed_again_from, which then relaxes the crystal by its own method. Runs on elements and free atoms, which many crystals share, are mostly left out too. Machines differ, so like runs' times can differ severalfold. K-points are counted before symmetry."], "calculated": {"the local density approximation": [{"method": "LDA", "program": "our DFT code", "values": {"magnetic order": "none", "net spin moment": 0.0, "spin moment of Cu": 0.0}, "vCPU_hours": 0.18, "longest_run": "Our DFT code, LDA relaxation (4 atoms, 980 k-points, 8 steps): 11 s on 4 vCPUs (AMD EPYC)"}], "GGAs": [{"method": "AM05", "program": "VASP 6.6.1", "values": {"magnetic order": "none", "net spin moment": 0.0, "spin moment of Cu": 0.0}}, {"method": "BLYP", "program": "our DFT code", "values": {"magnetic order": "none", "net spin moment": 0.0, "spin moment of Cu": 0.0}, "vCPU_hours": 0.25, "longest_run": "Our DFT code, BLYP single point (8 atoms, 250 k-points, spin-polarised, light settings): 17 s on 4 vCPUs (AMD EPYC)"}, {"method": "PBE", "program": "our DFT code", "values": {"magnetic order": "none", "net spin moment": 0.0, "spin moment of Cu": 0.0}, "vCPU_hours": 0.18, "longest_run": "Our DFT code, PBE relaxation (4 atoms, 980 k-points, 8 steps): 12 s on 4 vCPUs (AMD EPYC)"}, {"method": "PBEsol", "program": "our DFT code", "values": {"magnetic order": "none", "net spin moment": 0.0, "spin moment of Cu": 0.0}, "vCPU_hours": 0.22, "longest_run": "Our DFT code, PBEsol single point (8 atoms, 216 k-points, spin-polarised, light settings): 14 s on 4 vCPUs (AMD EPYC)"}, {"method": "revPBE", "program": "our DFT code", "values": {"magnetic order": "none", "net spin moment": 0.0, "spin moment of Cu": 0.0}, "vCPU_hours": 0.29, "longest_run": "Our DFT code, revPBE relaxation (4 atoms, 4,356 k-points, 4 steps): 16 s on 4 vCPUs (AMD EPYC)"}, {"method": "RPBE", "program": "our DFT code", "qualified_as": {"magnetic order": "undecided", "net spin moment": "in its own antiferromagnetic order"}, "notes": ["The ground state's runs didn't search the filling of the open d or f shell, so a state of lower energy, perhaps with a gap, may have been missed."], "values": {"magnetic order": "antiferromagnetic", "net spin moment": 0.0, "spin moment of Cu": 0.14}, "vCPU_hours": 0.55, "longest_run": "Our DFT code, RPBE single point with band energies (8 atoms, 2,304 k-points, bands at 210 k-points, spin-polarised): 43 s on 16 vCPUs (Intel Xeon)"}], "GGAs with dispersion forces": [{"method": "BEEF-vdW", "program": "VASP 6.6.1", "values": {"magnetic order": "none", "net spin moment": 0.0, "spin moment of Cu": 0.0}}, {"method": "optB86b-vdW", "program": "VASP 6.6.1", "values": {"magnetic order": "none", "net spin moment": 0.0, "spin moment of Cu": 0.0}}, {"method": "optB88-vdW", "program": "VASP 6.6.1", "values": {"magnetic order": "none", "net spin moment": 0.0, "spin moment of Cu": 0.0}}, {"method": "PBE+D3", "program": "our DFT code", "values": {"magnetic order": "none", "net spin moment": 0.0, "spin moment of Cu": 0.0}, "vCPU_hours": 0.37, "longest_run": "Our DFT code, PBE+D3 relaxation (4 atoms, 980 k-points, 8 steps): 17 s on 4 vCPUs (AMD EPYC)"}, {"method": "rev-vdW-DF2", "program": "VASP 6.6.1", "values": {"magnetic order": "none", "net spin moment": 0.0, "spin moment of Cu": 0.0}}, {"method": "revPBE+D3", "program": "our DFT code", "values": {"magnetic order": "none", "net spin moment": 0.0, "spin moment of Cu": 0.0}, "vCPU_hours": 0.37, "longest_run": "Our DFT code, revPBE+D3 relaxation (4 atoms, 980 k-points, 11 steps): 22 s on 4 vCPUs (AMD EPYC)"}, {"method": "rVV10", "program": "VASP 6.6.1", "values": {"magnetic order": "none", "net spin moment": 0.0, "spin moment of Cu": 0.0}}, {"method": "vdW-DF-cx", "program": "VASP 6.6.1", "values": {"magnetic order": "none", "net spin moment": 0.0, "spin moment of Cu": 0.0}}, {"method": "vdW-DF2", "program": "VASP 6.6.1", "values": {"magnetic order": "none", "net spin moment": 0.0, "spin moment of Cu": 0.0}}, {"method": "vdW-DF3-opt2", "program": "VASP 6.6.1", "values": {"magnetic order": "none", "net spin moment": 0.0, "spin moment of Cu": 0.0}}], "meta-GGAs": [{"method": "LAK", "program": "VASP 6.6.1", "qualified_as": {"net spin moment": "in its own antiferromagnetic order"}, "values": {"magnetic order": "antiferromagnetic", "net spin moment": 0.0, "spin moment of Cu": 0.64}, "notes_on_the_results": {"notes": ["Its relaxed structure has space group Cccm."]}}, {"method": "MS2", "program": "VASP 6.6.1", "qualified_as": {"net spin moment": "in its own antiferromagnetic order"}, "values": {"magnetic order": "antiferromagnetic", "net spin moment": 0.0, "spin moment of Cu": 0.63}, "notes_on_the_results": {"notes": ["Its relaxed structure has space group P4_2/mmc, to within 0.1 Å."]}}, {"method": "revTPSS", "program": "VASP 6.6.1", "qualified_as": {"magnetic order": "its energy against the other sort of order wasn't established", "net spin moment": "in its own antiferromagnetic order"}, "notes": ["The ground state's runs didn't search the filling of the open d or f shell, so a state of lower energy, perhaps with a gap, may have been missed."], "values": {"magnetic order": "antiferromagnetic", "net spin moment": 0.0, "spin moment of Cu": 0.47}}, {"method": "r²SCAN", "program": "our DFT code", "qualified_as": {"net spin moment": "in its own antiferromagnetic order"}, "values": {"magnetic order": "antiferromagnetic", "net spin moment": 0.0, "spin moment of Cu": 0.58}, "vCPU_hours": 0.75, "longest_run": "Our DFT code, r²SCAN relaxation (4 atoms, 864 k-points, 8 steps): 41 s on 4 vCPUs (Intel Xeon)"}, {"method": "r²SCAN+D3", "program": "our DFT code", "qualified_as": {"net spin moment": "in its own antiferromagnetic order"}, "values": {"magnetic order": "antiferromagnetic", "net spin moment": 0.0, "spin moment of Cu": 0.58}, "vCPU_hours": 0.69, "longest_run": "Our DFT code, r²SCAN+D3 relaxation (4 atoms, 384 k-points, spin-polarised, 8 steps): 19 s on 4 vCPUs (AMD EPYC)"}, {"method": "r²SCAN+D4", "program": "our DFT code", "qualified_as": {"net spin moment": "in its own antiferromagnetic order"}, "values": {"magnetic order": "antiferromagnetic", "net spin moment": 0.0, "spin moment of Cu": 0.58}, "vCPU_hours": 0.67, "longest_run": "Our DFT code, r²SCAN+D4 relaxation (4 atoms, 384 k-points, spin-polarised, 8 steps): 20 s on 4 vCPUs (AMD EPYC)"}, {"method": "r²SCAN+rVV10", "program": "our DFT code", "qualified_as": {"net spin moment": "in its own antiferromagnetic order"}, "values": {"magnetic order": "antiferromagnetic", "net spin moment": 0.0, "spin moment of Cu": 0.58}, "vCPU_hours": 1.2, "longest_run": "Our DFT code, r²SCAN+rVV10 relaxation (4 atoms, 4,608 k-points, spin-polarised, 4 steps): 62 s on 16 vCPUs (Intel Xeon)"}, {"method": "SCAN", "program": "VASP 6.6.1", "qualified_as": {"net spin moment": "in its own antiferromagnetic order"}, "values": {"magnetic order": "antiferromagnetic", "net spin moment": 0.0, "spin moment of Cu": 0.62}, "notes_on_the_results": {"notes": ["Its relaxed structure has space group P4_2/mmc, to within 0.1 Å."]}}], "functionals with a Hubbard U": [{"method": "r²SCAN+U", "program": "our DFT code", "qualified_as": {"net spin moment": "in its own antiferromagnetic order"}, "values": {"magnetic order": "antiferromagnetic", "net spin moment": 0.0, "spin moment of Cu": 0.64}, "vCPU_hours": 0.99, "longest_run": "Our DFT code, r²SCAN+U relaxation (4 atoms, 400 k-points, spin-polarised, 16 steps): 59 s on 4 vCPUs (Intel Xeon 6975P-C)"}], "hybrid functionals": [{"method": "B3LYP", "program": "our DFT code", "qualified_as": {"magnetic order": "its energy against the other sort of order wasn't established", "net spin moment": "in its own antiferromagnetic order"}, "values": {"magnetic order": "antiferromagnetic", "net spin moment": 0.0, "spin moment of Cu": 0.67}, "vCPU_hours": 6.0, "longest_run": "Our DFT code, r²SCAN single point with band energies (8 atoms, 462 k-points, bands at 683 k-points, spin-polarised): 5.2 min on 4 vCPUs (Intel Xeon)", "notes_on_the_results": {"notes": ["Its relaxed structure has space group P2/m."]}}, {"method": "HSE06", "program": "our DFT code", "qualified_as": {"magnetic order": "its energy against the other sort of order wasn't established", "net spin moment": "in its own antiferromagnetic order"}, "values": {"magnetic order": "antiferromagnetic", "net spin moment": 0.0, "spin moment of Cu": 0.7}, "vCPU_hours": 4.0, "longest_run": "Our DFT code, HSE06 single point (4 atoms, 240 k-points, spin-polarised): 93 s on 16 vCPUs (Intel Xeon)", "notes_on_the_results": {"notes": ["Its relaxed structure has space group P2/m, to within 0.1 Å."]}}, {"method": "HSE06+D3", "program": "our DFT code", "qualified_as": {"magnetic order": "its energy against the other sort of order wasn't established", "net spin moment": "in its own antiferromagnetic order"}, "values": {"magnetic order": "antiferromagnetic", "net spin moment": 0.0, "spin moment of Cu": 0.7}, "vCPU_hours": 4.6, "longest_run": "Our DFT code, HSE06+D3 single point (8 atoms, 120 k-points, spin-polarised): 2.8 min on 16 vCPUs (Intel Xeon)"}, {"method": "HSEsol", "program": "our DFT code", "qualified_as": {"magnetic order": "its energy against the other sort of order wasn't established", "net spin moment": "in its own antiferromagnetic order"}, "values": {"magnetic order": "antiferromagnetic", "net spin moment": 0.0, "spin moment of Cu": 0.69}, "vCPU_hours": 17, "longest_run": "Our DFT code, HSEsol relaxation (8 atoms, 120 k-points, spin-polarised, 15 steps): 22 min on 16 vCPUs (AMD EPYC)"}, {"method": "PBE0", "program": "our DFT code", "qualified_as": {"magnetic order": "its energy against the other sort of order wasn't established", "net spin moment": "in its own antiferromagnetic order"}, "values": {"magnetic order": "antiferromagnetic", "net spin moment": 0.0, "spin moment of Cu": 0.7}, "vCPU_hours": 4.6, "longest_run": "Our DFT code, PBE0 single point (8 atoms, 120 k-points, spin-polarised): 1.8 min on 16 vCPUs (AMD EPYC)", "notes_on_the_results": {"notes": ["Its relaxed structure has space group P2/m, to within 0.1 Å."]}}, {"method": "r²SCAN0", "program": "our DFT code", "qualified_as": {"magnetic order": "its energy against the other sort of order wasn't established", "net spin moment": "in its own antiferromagnetic order"}, "values": {"magnetic order": "antiferromagnetic", "net spin moment": 0.0, "spin moment of Cu": 0.75}, "vCPU_hours": 4.3, "longest_run": "Our DFT code, r²SCAN0 single point (8 atoms, 120 k-points, spin-polarised): 2.0 min on 16 vCPUs (Intel Xeon)"}, {"method": "r²SCANh", "program": "our DFT code", "qualified_as": {"magnetic order": "its energy against the other sort of order wasn't established", "net spin moment": "in its own antiferromagnetic order"}, "values": {"magnetic order": "antiferromagnetic", "net spin moment": 0.0, "spin moment of Cu": 0.67}, "vCPU_hours": 3.5, "longest_run": "Our DFT code, r²SCANh relaxation (8 atoms, 120 k-points, spin-polarised, 18 steps): 1.8 min on 16 vCPUs (AMD EPYC)", "notes_on_the_results": {"notes": ["Its relaxed structure has space group P2/m."]}}]}, "without_a_value": [{"methods": ["r²SCAN-L in VASP"], "why": "Our set-up doesn't run it."}, {"methods": ["OFR2 in VASP"], "why": "Our set-up doesn't run it."}], "notes_on_the_results": {"notes_on_several_methods": [{"methods": ["LDA", "AM05", "BLYP", "PBE", "PBEsol", "revPBE", "RPBE", "BEEF-vdW", "optB86b-vdW", "optB88-vdW", "PBE+D3", "rev-vdW-DF2", "revPBE+D3", "rVV10", "vdW-DF-cx", "vdW-DF2", "vdW-DF3-opt2", "r²SCAN", "r²SCAN+D3", "r²SCAN+D4", "r²SCAN+rVV10"], "note": "Its relaxed structure has space group P4_2/mmc."}]}}